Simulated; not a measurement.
{"formula": "YAgBr4", "space_group": "C2/m", "property": "band gap", "method": {"name": "HSE06, without phonons or spin–orbit coupling, but for the values that name the coupling", "program": "dft", "known_error": "In our tests on 80 compounds of Cu or Ag, HSE06 missed the measured gap by 0.35 eV on average, and was usually too narrow."}, "notes": ["Coordinates of k are in the reciprocal axes of the conventional cell."], "values": {"band_gap_eV": 3.21, "gap_type": "direct", "valence_top_at": "zone-boundary point k = (1, 0, −0.5)", "conduction_bottom_at": "zone-boundary point k = (1, 0, −0.5)", "least_direct_gap_eV": 3.21, "band_gap_with_spin_orbit_eV": 3.2}, "structure": {"cell": {"a": 14.251, "b": 4.104, "c": 7.029, "beta": 118.2}, "sites": [["Ag", "2a", 0, 0, 0], ["Y", "2d", 0, 0.5, 0.5], ["Br", "4i", 0.1328, 0, 0.4846], ["Br", "4i", 0.3795, 0, 0.0559]], "relaxed_in": "r²SCAN+rVV10", "starting_structure": "a calculated one from the Alexandria database"}, "ground_state": {"method": "r²SCAN+rVV10", "program": "dft", "energy_above_hull_meV_per_atom": 24, "band_gap_eV": 2.34, "magnetic_order": "none"}, "notes_on_the_results": {"notes": ["The conduction bands are as low at the zone-boundary point k = (1, 0, 0), to within 0.01 eV.", "The gap with spin–orbit coupling is HSE06's, less the 0.01 eV that the coupling takes from the gap in r²SCAN on this structure."]}, "run_times": {"this_property": ["HSE06 single point with band energies (6 atoms, 48 k-points, bands at 4 k-points): 17 s on 16 vCPUs (Intel Xeon).", "r²SCAN single point, 2 runs (6 atoms): 6 s (48 k-points) and 15 s (225 k-points) on 4 vCPUs (Intel Xeon).", "r²SCAN single point with band energies, 3 runs (6 atoms, 48 k-points): from 6 s (bands at 22 k-points) to 23 s (bands at 106 k-points) on 4 vCPUs (Intel Xeon), summing to 40 s.", "r²SCAN+SOC single point with band energies (6 atoms, 48 k-points, with a search for the band edges over many further k-points): 10 s on 16 vCPUs (Intel Xeon).", "Together these used 11 vCPU-minutes.", "Of these, the runs added for a study of the band edges with spin–orbit coupling (methods run: r²SCAN, r²SCAN+SOC) used 6.7 vCPU-minutes.", "A calculation may also rest on runs that weren't added for it."]}}